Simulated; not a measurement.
{"formula": "UCuGa", "space_group": "P6_3/mmc", "property": "surface energy and work function", "of": {"face": "(1 0 -1 0)", "termination": "CuGa, with 2 U at 1.34 Å beneath it as cut"}, "method": {"name": "r²SCAN on a slab", "program": "dft", "known_error": "In our r²SCAN tests on four faces of Fe and Ni, work functions were 0.25 to 1.0 eV too low, and Fe's mean surface energy matched measurement; other magnets' are untested."}, "notes": ["The slab was started in the crystal's magnetic order, and no other was tried at the face.", "Its f electrons can settle in other orbitals than the crystal's, which isn't checked directly. In our tests that moved a metal's surface energy by about 0.1 J/m², and made an oxide's far too high.", "The surface stress is rough: in our test on one face of a metal, it went from 0.8 to 1.9 N/m with the mesh and the thickness.", "The moments are sizes, for each element's outermost atoms, however deep those lie. Each is within a sphere whose radius is about 0.4 of its atom's shortest bond, so a change in that bond at the face changes the value by that alone.", "The cut breaks 15.1 Cu–Ga (2.67 Å), 15.1 U–Cu (3.03 Å) and 15.1 U–Ga (3.02 Å) bonds per nm², for the two new faces together.", "The slab is bare and stoichiometric. A learned potential (PET-OMat) chose its cut and starting positions, from which r²SCAN relaxed it. A reconstruction may have been missed, and no other thickness was tried.", "The values leave out spin–orbit coupling.", "The remaining notes are on the crystal's structure and ground state.", "A partly filled 5f shell has several states in r²SCAN, and a calculation can end in one that is up to 0.1 eV per atom above the lowest, with another gap and another ranking of the magnetic orders. In our tests, r²SCAN's volumes for metals with moments on uranium ran from 4% too small to 7% too large.", "DFT can miss strong correlation in the 5f bands of uranium, so the real states at the Fermi level may be quite different.", "r²SCAN can give a metal moments that are too large, or that the real one lacks, and can choose the wrong order."], "caution": "The crystal's structure or ground state is in some doubt; see the notes after the results.", "values": {"surface_energy_J_per_m2": 1.65, "work_function_eV": 4.67, "tensile_surface_stress_averaged_over_directions_N_per_m": 1.6, "outer_atoms_move_out_from_slab_middle_A": {"Cu": -0.15, "Ga": -0.01}, "moment_within_spheres_of_topmost_atoms_μB": {"U": 2.31}, "their_moment_within_spheres_in_the_crystal_μB": {"U": 2.32}}, "structure": {"cell": {"a": 4.62, "c": 5.722}, "sites": [["U", "2a", 0, 0, 0], ["Cu", "2c", "1/3", "2/3", 0.25], ["Ga", "2d", "1/3", "2/3", 0.75]], "relaxed_in": "r²SCAN", "starting_structure": "a calculated one from the Materials Project", "slab": {"atoms": 24, "thickness_A": 16.0, "surface_cell": {"a": 4.62, "b": 5.72, "gamma": 90.0}}}, "ground_state": {"method": "r²SCAN", "program": "dft", "energy_above_hull_meV_per_atom": 0, "magnetic_order": "antiferromagnetic"}, "notes_on_the_results": {"notes": ["The remaining notes are on the crystal's structure and ground state.", "Learned potentials relaxed some other structures of this formula and put them higher, and DFT didn't calculate them, so one may still be lower.", "The ground state's moments on uranium are the spins alone, without the orbital moments that spin–orbit coupling brings. The real moments on uranium, and their order, may be quite different, and in many such metals they vanish."]}, "run_times": {"this_property": ["The learned potential PET-OMat, first guess at the structure, which DFT may not use (12 atoms): 8 s on 4 vCPUs (AMD EPYC).", "The learned potential PET-OMat, screening and relaxations of candidate slabs, 3 runs (at most 96 atoms): from 34 s (1 face) to 3.2 min (13 faces) on 16 vCPUs, summing to 4.3 min.", "r²SCAN relaxation in a fixed cell, 4 runs (spin-polarised, cell with vacuum): from 70 s (36 atoms, 35 k-points, 4 steps) to 7.6 min (24 atoms, 40 k-points, 7 steps) on 16 vCPUs, summing to 15 min.", "r²SCAN single point, 7 runs (spin-polarised): from 23 s (12 atoms, 1,008 k-points) to 6.4 min (36 atoms, 70 k-points, cell with vacuum) on 16 vCPUs, summing to 17 min.", "Together these used 9.6 vCPU-hours.", "These runs were for 4 cuts of its faces together."]}}